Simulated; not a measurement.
{"material": "amorphous SiO₂/largely crystalline HfO₂ with an oxide layer of 75% Mg and 25% Sc", "family": "dipole layers between amorphous silica and largely crystalline hafnia", "design": {"dopant": "Mg", "codopant": "Sc", "share": 25}, "added_cations_1e14_per_cm2": {"Mg": 5.44, "Sc": 1.81}, "method": "Learned potentials made this structure. NEP89 quenched the two films, and PET-MAD relaxed them, and then, with every mass set to 25 u, melted the middle of the stack at 5000 K, held it at 3200 K for 4.5 ps, cooled it to 1400 K in 9 ps and then to 100 K, and relaxed it. r²SCAN at 500 eV (PAW, Γ point, dipole correction) then relaxed it for up to 12 steps, towards 0.12 eV/Å. Atoms tagged 0 stayed where the potentials put them, and those tagged 2 moved as one body. The undoped stacks' and crystalline oxides' values were calculated beforehand in the DFT code, with the same PAW files. A threshold shift is the vacuum step of a blank, which is the same stack with a layer of HfO₂, less this stack's.", "check_against_measurements": "This method missed its check: for six elements, differences between mean shifts were 0.32 V off, where 0.25 was allowed and predicting no change gives 0.44. That supports a large change's direction, and not its size. The other quantities are unchecked. Measured with Sc alone, in other stacks: −0.05 V for a whole film of its oxide, with fixed charge taken out (Adachi et al., ECS Transactions 11(4), 157, 2007).", "limits": "There is no silicon channel, gate metal or fixed charge, and the layer was put at the interface by hand. The potentials have no explicit long-range electrostatics. PET-MAD's energies favour large dipoles more than r²SCAN's do, so it probably exaggerates differences between layers. The slab's free faces can set its gap. The melt's height is fixed by an assumed volume for each oxide, which the added thickness mostly repeats.", "note": "This is one small glass. Its step scatters from glass to glass by 0.6 to 1.2 V, depending on the layer, so only the mean of many is a prediction. A state's shares are as the DFT code divides it among the atoms, and another division would give other shares.", "zero_of_the_shifts": "The blank only adds HfO₂ to HfO₂, which should shift nothing, yet its vacuum step lies 0.26 ± 0.05 V from that of the stack with no layer, for an unknown cause. So the zero of these shifts is unsure by about that much, and those from the blank were mostly more negative than the measured ones.", "threshold_shift_of_all_cells_V": {"mean": -0.385, "standard_error": 0.079, "cells": 128, "mean_from_the_stack_with_no_layer": -0.121}, "r2SCAN": {"vacuum_step_hafnia_less_silica_eV": -2.196, "slab_gap_eV": 3.645, "highest_filled_state_shares": {"O": 0.94, "Si": 0.04, "Hf": 0.0, "Sc": 0.0, "Mg": 0.02}, "lowest_empty_state_shares": {"O": 0.4, "Si": 0.0, "Hf": 0.59, "Sc": 0.01, "Mg": 0.0}, "threshold_shift_V": 1.051, "largest_force_left_eV_per_angstrom": 0.1, "dopants": {"Mg": {"effective_coordination_number": 4.15, "oxygen_bond_angstrom": 2.02, "share_of_its_oxygens_on_Si": 0.79, "share_of_its_oxygens_on_Hf": 0.37}, "Sc": {"effective_coordination_number": 5.25, "oxygen_bond_angstrom": 2.059, "share_of_its_oxygens_on_Si": 0.0, "share_of_its_oxygens_on_Hf": 1.0}}, "Si_O_Si_bridges": 39, "oxygens_on_one_Si": 18, "O_O_bonds": 0}, "structure_from_the_learned_potentials": {"cell_angstrom": [10.5, 10.5, 28.0], "elements": "O O O O O O O O O Si O O Si Si O Si Si Si O O O O O O O Si O O O O O Si O O O O O O O O O O Si Si Si O Si O O O Si O O O Si Si O O Si Si Si O Si O Si Si O O Si O Si Si O Hf O O Hf Hf Hf O O Hf Hf O O O O Hf O O O O Hf Hf Hf Hf Hf O O O O Hf Hf O O O Hf O Hf O O O Hf Hf O O Hf O O Hf O Hf O O O Hf Hf O O O O O O Hf O O O O O O O O O O Sc Mg O O Mg Mg O O Sc Mg O Mg Mg O O O O", "tags": "01101110110101000101001000100111001000011100110111111101000100000100111121112212122111121122111111222112222212221121222222121221111122122212111111111111111111111", "positions_angstrom": [[2.528, 2.356, 7.667], [3.328, 7.881, 18.417], [1.33, 2.347, 10.026], [9.384, 2.866, 5.394], [6.892, 3.883, 15.493], [8.76, 6.652, 11.889], [0.644, 6.61, 13.516], [5.701, 1.542, 8.052], [3.902, 2.072, 10.019], [2.519, 8.349, 9.609], [9.777, 0.232, 5.663], [9.83, 7.945, 10.022], [1.121, 2.605, 8.441], [9.201, 10.165, 12.121], [4.651, 5.591, 5.124], [5.046, 5.304, 8.278], [5.757, 1.38, 6.439], [10.227, 9.48, 9.512], [10.267, 6.33, 7.479], [7.201, 1.61, 14.055], [6.161, 8.542, 7.781], [0.676, 4.146, 8.284], [5.331, 7.429, 13.55], [8.3, 8.687, 6.112], [2.06, 7.514, 8.265], [2.782, 2.344, 6.048], [0.111, 9.341, 12.542], [6.246, 7.569, 5.339], [6.214, 5.723, 7.246], [9.454, 10.448, 10.537], [1.355, 9.594, 9.49], [8.534, 6.933, 10.316], [2.756, 3.814, 5.36], [6.211, 10.37, 5.965], [6.36, 2.048, 10.707], [10.495, 1.789, 7.599], [9.468, 9.701, 8.118], [2.093, 6.323, 5.955], [4.251, 1.66, 5.826], [4.165, 8.828, 9.528], [2.192, 7.572, 10.942], [4.389, 9.056, 15.622], [6.706, 8.83, 6.285], [8.045, 3.649, 5.98], [4.106, 8.107, 14.359], [7.948, 9.364, 12.62], [3.29, 5.213, 5.943], [5.908, 4.328, 13.13], [2.868, 3.174, 12.238], [4.867, 6.519, 9.28], [2.634, 2.073, 10.982], [5.489, 3.976, 9.085], [9.778, 2.164, 15.033], [7.039, 7.636, 10.032], [1.117, 7.121, 6.993], [8.707, 2.104, 13.823], [1.428, 1.684, 5.399], [7.371, 4.934, 5.152], [9.78, 4.975, 8.246], [3.164, 2.809, 13.824], [6.162, 5.963, 5.641], [6.855, 2.518, 6.004], [9.676, 9.382, 6.547], [8.59, 4.231, 7.42], [10.389, 1.69, 5.968], [5.572, 7.972, 9.184], [3.717, 4.89, 7.473], [0.492, 8.458, 6.302], [0.709, 1.551, 15.419], [8.973, 5.545, 9.554], [5.428, 2.379, 9.467], [7.209, 4.546, 14.065], [3.571, 9.078, 22.876], [3.703, 4.312, 17.407], [0.156, 2.753, 18.928], [0.076, 4.785, 15.359], [1.822, 2.677, 22.446], [1.822, 7.926, 22.443], [1.666, 10.263, 13.33], [7.073, 6.637, 22.812], [1.977, 10.267, 17.506], [3.571, 5.262, 21.345], [5.322, 7.926, 22.444], [0.662, 10.431, 15.263], [7.11, 0.329, 19.2], [8.529, 3.71, 13.371], [3.507, 5.426, 19.172], [0.075, 0.013, 21.345], [0.972, 7.642, 16.657], [1.871, 5.215, 17.18], [0.069, 3.828, 22.869], [5.32, 9.393, 21.056], [1.77, 1.446, 18.71], [5.344, 1.71, 18.744], [8.929, 6.792, 18.745], [0.027, 9.407, 17.471], [10.373, 4.148, 17.299], [8.637, 8.323, 17.51], [0.072, 6.638, 22.812], [3.573, 1.388, 22.818], [1.822, 4.142, 21.054], [7.052, 4.316, 17.506], [3.984, 9.526, 17.501], [8.824, 9.397, 21.052], [1.824, 1.415, 20.864], [8.825, 6.668, 20.858], [8.822, 2.675, 22.439], [0.073, 9.08, 22.87], [8.869, 1.673, 18.757], [7.069, 3.826, 22.865], [5.318, 1.414, 20.858], [7.073, 1.387, 22.809], [1.419, 6.27, 15.263], [1.722, 6.747, 18.661], [5.322, 6.665, 20.86], [2.995, 8.915, 13.502], [5.32, 2.676, 22.439], [8.821, 4.145, 21.051], [8.827, 1.417, 20.856], [0.071, 5.262, 21.344], [1.824, 6.664, 20.86], [7.072, 0.01, 21.343], [8.984, 0.32, 17.216], [3.572, 3.829, 22.871], [1.221, 2.319, 16.745], [7.071, 5.262, 21.344], [3.572, 0.011, 21.349], [0.051, 0.212, 19.189], [0.178, 8.036, 19.024], [8.712, 3.028, 17.27], [3.375, 2.748, 18.655], [3.767, 0.285, 19.199], [1.825, 9.39, 21.052], [8.823, 7.928, 22.44], [7.083, 5.788, 19.154], [3.572, 6.637, 22.816], [0.072, 1.387, 22.815], [5.319, 4.143, 21.049], [5.756, 8.541, 18.098], [7.072, 9.078, 22.869], [8.771, 5.498, 17.242], [5.286, 3.012, 17.12], [0.043, 5.448, 19.088], [5.279, 5.536, 17.22], [7.205, 9.761, 17.515], [5.843, 1.992, 15.461], [2.377, 0.703, 11.787], [7.004, 2.901, 19.027], [5.953, 2.308, 12.539], [0.494, 7.504, 11.809], [4.513, 1.94, 13.953], [3.26, 4.115, 14.8], [5.165, 6.799, 18.798], [7.281, 7.599, 13.035], [3.364, 6.723, 14.893], [9.573, 5.493, 13.562], [4.521, 5.51, 13.849], [5.546, 0.515, 17.047], [1.864, 1.816, 14.237], [7.767, 6.037, 14.202], [9.459, 1.167, 12.742]]}, "structure_after_r2SCAN": {"cell_angstrom": [10.5, 10.5, 28.0], "elements": "O O O O O O O O O Si O O Si Si O Si Si Si O O O O O O O Si O O O O O Si O O O O O O O O O O Si Si Si O Si O O O Si O O O Si Si O O Si Si Si O Si O Si Si O O Si O Si Si O Hf O O Hf Hf Hf O O Hf Hf O O O O Hf O O O O Hf Hf Hf Hf Hf O O O O Hf Hf O O O Hf O Hf O O O Hf Hf O O Hf O O Hf O Hf O O O Hf Hf O O O O O O Hf O O O O O O O O O O Sc Mg O O Mg Mg O O Sc Mg O Mg Mg O O O O", "tags": "01101110110101000101001000100111001000011100110111111101000100000100111121112212122111121122111111222112222212221121222222121221111122122212111111111111111111111", "positions_angstrom": [[2.528, 2.356, 7.667], [3.402, 7.944, 18.307], [1.328, 2.353, 10.023], [9.384, 2.866, 5.394], [6.936, 3.955, 15.418], [8.784, 6.701, 11.868], [0.658, 6.698, 13.48], [5.701, 1.542, 8.052], [3.922, 2.092, 9.996], [2.523, 8.362, 9.597], [9.777, 0.232, 5.663], [9.832, 7.973, 10.006], [1.121, 2.605, 8.441], [9.209, 10.236, 12.081], [4.651, 5.591, 5.124], [5.046, 5.304, 8.278], [5.757, 1.38, 6.439], [10.234, 9.502, 9.498], [10.267, 6.33, 7.479], [7.22, 1.696, 13.979], [6.161, 8.542, 7.781], [0.676, 4.146, 8.284], [5.321, 7.512, 13.364], [8.3, 8.687, 6.112], [2.06, 7.514, 8.265], [2.782, 2.344, 6.048], [0.109, 9.401, 12.496], [6.246, 7.569, 5.339], [6.214, 5.723, 7.246], [9.457, 10.492, 10.499], [1.361, 9.611, 9.484], [8.539, 6.956, 10.294], [2.756, 3.814, 5.36], [6.211, 10.37, 5.965], [6.382, 2.04, 10.68], [10.495, 1.789, 7.599], [9.468, 9.701, 8.118], [2.093, 6.323, 5.955], [4.251, 1.66, 5.826], [4.166, 8.836, 9.52], [2.201, 7.596, 10.94], [4.545, 9.056, 15.553], [6.706, 8.83, 6.285], [8.045, 3.649, 5.98], [4.158, 8.168, 14.274], [7.958, 9.445, 12.601], [3.29, 5.213, 5.943], [5.914, 4.378, 13.049], [2.88, 3.233, 12.165], [4.873, 6.524, 9.281], [2.651, 2.099, 10.942], [5.501, 3.986, 9.088], [9.789, 2.262, 14.956], [7.033, 7.656, 10.05], [1.117, 7.121, 6.993], [8.72, 2.201, 13.743], [1.428, 1.684, 5.399], [7.371, 4.934, 5.152], [9.78, 4.975, 8.246], [3.157, 2.877, 13.751], [6.162, 5.963, 5.641], [6.855, 2.518, 6.004], [9.676, 9.382, 6.547], [8.59, 4.231, 7.42], [10.389, 1.69, 5.968], [5.569, 7.984, 9.181], [3.717, 4.89, 7.473], [0.492, 8.458, 6.302], [0.71, 1.634, 15.341], [8.972, 5.564, 9.548], [5.451, 2.388, 9.446], [7.207, 4.624, 13.985], [3.648, 9.16, 22.782], [3.77, 4.401, 17.33], [0.228, 2.825, 18.848], [0.122, 4.851, 15.29], [1.899, 2.759, 22.352], [1.9, 8.008, 22.349], [1.657, 10.325, 13.286], [7.151, 6.719, 22.718], [2.055, 10.342, 17.408], [3.648, 5.344, 21.251], [5.399, 8.007, 22.35], [0.658, 10.512, 15.208], [7.184, 0.401, 19.099], [8.541, 3.805, 13.296], [3.587, 5.498, 19.087], [0.153, 0.094, 21.251], [1.026, 7.707, 16.558], [1.936, 5.285, 17.097], [0.147, 3.91, 22.775], [5.398, 9.474, 20.962], [1.836, 1.521, 18.612], [5.404, 1.778, 18.653], [9.004, 6.87, 18.651], [0.093, 9.486, 17.367], [10.436, 4.224, 17.224], [8.706, 8.406, 17.435], [0.15, 6.72, 22.718], [3.65, 1.47, 22.724], [1.9, 4.223, 20.96], [7.119, 4.392, 17.423], [4.055, 9.59, 17.404], [8.901, 9.478, 20.958], [1.901, 1.497, 20.77], [8.902, 6.749, 20.764], [8.899, 2.757, 22.344], [0.15, 9.161, 22.776], [8.928, 1.741, 18.666], [7.146, 3.908, 22.771], [5.396, 1.495, 20.764], [7.15, 1.468, 22.715], [1.485, 6.32, 15.182], [1.794, 6.824, 18.572], [5.399, 6.746, 20.766], [3.003, 9.016, 13.521], [5.397, 2.758, 22.345], [8.898, 4.226, 20.957], [8.905, 1.498, 20.762], [0.149, 5.343, 21.25], [1.902, 6.745, 20.766], [7.149, 0.092, 21.249], [9.048, 0.403, 17.119], [3.649, 3.911, 22.777], [1.255, 2.389, 16.656], [7.148, 5.343, 21.249], [3.649, 0.093, 21.255], [0.12, 0.282, 19.094], [0.264, 8.114, 18.928], [8.779, 3.108, 17.198], [3.432, 2.816, 18.558], [3.845, 0.35, 19.107], [1.902, 9.472, 20.958], [8.9, 8.01, 22.346], [7.159, 5.859, 19.066], [3.649, 6.718, 22.721], [0.15, 1.469, 22.721], [5.397, 4.224, 20.955], [5.824, 8.644, 18.053], [7.15, 9.159, 22.775], [8.837, 5.583, 17.155], [5.344, 3.094, 17.049], [0.114, 5.529, 19.004], [5.345, 5.617, 17.136], [7.265, 9.834, 17.397], [5.865, 2.068, 15.386], [2.415, 0.734, 11.758], [7.061, 2.975, 18.94], [5.948, 2.348, 12.484], [0.486, 7.549, 11.761], [4.503, 2.008, 13.909], [3.238, 4.207, 14.686], [5.243, 6.886, 18.704], [7.27, 7.668, 12.92], [3.427, 6.781, 14.799], [9.569, 5.598, 13.547], [4.491, 5.582, 13.626], [5.602, 0.593, 16.951], [1.854, 1.888, 14.151], [7.735, 6.123, 14.143], [9.48, 1.244, 12.683]]}, "run_times": ["melt and quench of 2 cells with the learned potential PET-MAD, 64 runs (161 atoms): 1,972 to 5,791 s each on 4 vCPUs (AMD EPYC, Intel Xeon).", "r²SCAN relaxation, 128 runs (161 atoms): 85 to 767 s each on 16 vCPUs (AMD EPYC, Intel Xeon).", "HSE06 single point, 4 runs (161 atoms): 411 to 1,130 s each on 16 vCPUs (AMD EPYC, Intel Xeon)."]}